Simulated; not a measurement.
{"material": "amorphous SiO₂/largely crystalline HfO₂ with an oxide layer of 75% W and 25% Y", "family": "dipole layers between amorphous silica and largely crystalline hafnia", "design": {"dopant": "Y", "codopant": "W", "share": 75}, "added_cations_1e14_per_cm2": {"W": 5.44, "Y": 1.81}, "method": "Learned potentials made this structure. NEP89 quenched the two films, and PET-MAD relaxed them, and then, with every mass set to 25 u, melted the middle of the stack at 5000 K, held it at 3200 K for 4.5 ps, cooled it to 1400 K in 9 ps and then to 100 K, and relaxed it. r²SCAN at 500 eV (PAW, Γ point, dipole correction) then relaxed it for up to 12 steps, towards 0.12 eV/Å. Atoms tagged 0 stayed where the potentials put them, and those tagged 2 moved as one body. The undoped stacks' and crystalline oxides' values were calculated beforehand in the DFT code, with the same PAW files. A threshold shift is the vacuum step of a blank, which is the same stack with a layer of HfO₂, less this stack's.", "check_against_measurements": "This method missed its check: for six elements, differences between mean shifts were 0.32 V off, where 0.25 was allowed and predicting no change gives 0.44. That supports a large change's direction, and not its size. The other quantities are unchecked. No measured shift was compared for W. Measured with Y alone, in other stacks: −0.14 V for 0.1 nm of its oxide, and −0.22 V for 0.7 nm (Zheng et al., IEEE Transactions on Electron Devices, 2022).", "limits": "There is no silicon channel, gate metal or fixed charge, and the layer was put at the interface by hand. The potentials have no explicit long-range electrostatics. PET-MAD's energies favour large dipoles more than r²SCAN's do, so it probably exaggerates differences between layers. The slab's free faces can set its gap. The melt's height is fixed by an assumed volume for each oxide, which the added thickness mostly repeats.", "note": "This is one small glass. Its step scatters from glass to glass by 0.6 to 1.2 V, depending on the layer, so only the mean of many is a prediction. A state's shares are as the DFT code divides it among the atoms, and another division would give other shares.", "zero_of_the_shifts": "The blank only adds HfO₂ to HfO₂, which should shift nothing, yet its vacuum step lies 0.26 ± 0.05 V from that of the stack with no layer, for an unknown cause. So the zero of these shifts is unsure by about that much, and those from the blank were mostly more negative than the measured ones. This layer's mean shift is negative from the blank and positive from the stack with no layer, so the calculation doesn't show which way it moves a threshold.", "threshold_shift_of_all_cells_V": {"mean": -0.235, "standard_error": 0.076, "cells": 127, "mean_from_the_stack_with_no_layer": 0.027}, "r2SCAN": {"vacuum_step_hafnia_less_silica_eV": -0.962, "slab_gap_eV": 3.012, "highest_filled_state_shares": {"Si": 0.0, "O": 0.94, "Hf": 0.06, "W": 0.0, "Y": 0.0}, "lowest_empty_state_shares": {"Si": 0.0, "O": 0.41, "Hf": 0.02, "W": 0.57, "Y": 0.01}, "threshold_shift_V": -1.059, "largest_force_left_eV_per_angstrom": 0.108, "dopants": {"W": {"effective_coordination_number": 4.19, "oxygen_bond_angstrom": 1.811, "share_of_its_oxygens_on_Si": 0.12, "share_of_its_oxygens_on_Hf": 0.5}, "Y": {"effective_coordination_number": 5.6, "oxygen_bond_angstrom": 2.262, "share_of_its_oxygens_on_Si": 0.17, "share_of_its_oxygens_on_Hf": 0.33}}, "Si_O_Si_bridges": 46, "oxygens_on_one_Si": 4, "O_O_bonds": 0}, "structure_from_the_learned_potentials": {"cell_angstrom": [10.5, 10.5, 30.0], "elements": "Si O O Si O O Si O O O O O O O O O O O Si Si O Si O O O O Si Si O O Si O O Si Si O Si O Si Si O O O O Si Si O O O O O O O Si Si O O O Si Si Si O O Si O O O Si O O O Si O Hf Hf O Hf O O O Hf O O Hf O O O O O O Hf Hf Hf O O O O Hf O Hf Hf O O Hf Hf O O Hf O Hf Hf O Hf O Hf O Hf O O O O O Hf O O Hf O O O Hf O O O O O O O O O O O Hf O Hf O W W O O O Y O O O O W O O W Y W O O O W O O O O O O O O", "tags": "11011001011100100110111101100100010001010000011110010010001101101000101011122212211221222112121122221112122112222112111122112212112121122122111211111111111111111111111111111", "positions_angstrom": [[3.945, 9.727, 11.31], [1.798, 6.364, 11.701], [6.627, 9.704, 5.222], [9.234, 1.516, 11.457], [2.992, 3.75, 16.616], [6.718, 4.893, 7.416], [4.509, 2.993, 8.129], [5.88, 2.94, 8.993], [7.6, 8.615, 7.513], [0.013, 0.637, 11.925], [3.397, 6.708, 9.598], [6.664, 9.369, 10.022], [5.556, 5.339, 5.078], [1.045, 4.351, 5.739], [3.974, 9.801, 9.692], [8.348, 3.036, 8.079], [1.243, 9.675, 5.352], [7.577, 4.594, 10.058], [0.483, 6.034, 10.775], [0.204, 8.68, 6.129], [3.84, 8.143, 11.736], [6.812, 9.991, 11.542], [2.678, 0.051, 11.91], [0.434, 7.26, 9.722], [4.457, 6.346, 7.198], [6.283, 8.04, 16.964], [3.332, 6.683, 11.212], [7.862, 9.688, 6.298], [9.864, 2.401, 6.042], [0.76, 4.558, 10.175], [4.021, 10.445, 8.238], [7.293, 3.114, 5.63], [2.915, 6.08, 5.105], [0.639, 3.026, 9.676], [3.371, 5.82, 8.261], [4.822, 3.277, 6.549], [7.117, 3.914, 8.659], [9.16, 9.247, 9.65], [1.555, 5.878, 5.995], [5.616, 5.448, 12.714], [3.652, 4.265, 8.678], [3.831, 10.454, 5.118], [1.917, 5.953, 7.576], [3.85, 1.557, 8.328], [6.113, 4.17, 6.077], [1.396, 0.531, 11.064], [6.894, 6.231, 12.042], [9.465, 5.979, 11.407], [5.274, 10.456, 11.866], [1.891, 1.73, 5.971], [5.171, 9.845, 7.256], [1.69, 1.986, 10.377], [8.015, 0.734, 6.787], [0.844, 2.901, 6.475], [7.947, 5.994, 10.799], [9.223, 9.119, 5.62], [2.683, 10.059, 7.403], [0.941, 3.118, 8.089], [0.172, 8.796, 9.305], [7.762, 8.596, 9.138], [2.395, 0.167, 5.916], [5.986, 6.027, 18.935], [8.275, 8.899, 15.608], [8.362, 2.306, 6.608], [1.163, 9.852, 9.983], [4.749, 7.971, 5.199], [0.517, 7.113, 5.737], [4.431, 6.442, 5.584], [7.762, 7.054, 9.612], [0.293, 8.938, 7.736], [9.701, 2.398, 10.179], [5.069, 9.499, 5.657], [0.557, 1.932, 16.634], [7.883, 2.028, 17.472], [9.058, 2.255, 20.667], [3.827, 9.169, 23.102], [4.945, 7.42, 23.391], [6.31, 0.418, 24.864], [0.162, 7.517, 21.253], [3.826, 5.674, 23.103], [4.942, 0.419, 23.388], [5.204, 5.242, 16.58], [9.114, 0.216, 17.284], [7.608, 9.163, 24.492], [3.827, 2.171, 23.101], [7.766, 7.334, 20.902], [9.078, 5.666, 23.103], [6.354, 2.163, 22.905], [8.752, 0.413, 24.914], [9.333, 2.365, 18.772], [0.614, 10.402, 17.415], [2.36, 9.168, 24.496], [1.256, 5.374, 20.79], [3.503, 3.921, 24.915], [6.44, 2.141, 18.756], [7.326, 6.184, 15.451], [8.752, 3.912, 24.913], [4.942, 3.922, 23.389], [8.757, 7.415, 24.92], [7.605, 2.163, 24.49], [4.277, 7.273, 19.397], [0.146, 8.848, 18.944], [10.411, 3.744, 21.255], [2.357, 2.17, 24.491], [6.572, 5.528, 20.873], [1.061, 3.92, 24.865], [9.079, 9.163, 23.102], [1.12, 9.474, 20.744], [5.237, 0.32, 21.26], [10.196, 7.415, 23.394], [10.192, 3.915, 23.39], [1.108, 9.158, 22.912], [7.607, 5.664, 24.492], [10.369, 0.62, 21.215], [6.82, 9.391, 20.798], [3.509, 7.422, 24.922], [2.009, 2.247, 20.869], [7.986, 9.101, 19.027], [2.537, 4.008, 21.416], [2.546, 0.333, 21.379], [6.356, 9.161, 22.908], [6.315, 7.415, 24.865], [5.883, 2.274, 20.637], [1.472, 3.329, 19.094], [6.311, 3.918, 24.863], [2.357, 5.67, 24.495], [3.544, 7.708, 17.476], [1.104, 2.163, 22.907], [7.625, 0.782, 20.812], [3.812, 10.487, 19.727], [6.355, 5.665, 22.907], [5.376, 9.081, 19.483], [1.105, 5.664, 22.909], [7.616, 3.715, 20.758], [9.076, 4.765, 14.262], [3.503, 0.421, 24.914], [9.077, 2.162, 23.099], [2.655, 6.058, 19.447], [1.066, 7.414, 24.87], [1.061, 0.42, 24.864], [5.098, 7.085, 21.248], [9.326, 7.453, 19.602], [8.438, 6.777, 17.852], [10.193, 0.414, 23.39], [7.657, 4.193, 17.355], [7.027, 5.83, 17.164], [3.859, 5.066, 15.337], [4.371, 5.503, 11.687], [0.026, 5.907, 19.222], [3.884, 2.029, 19.945], [1.474, 6.708, 17.608], [7.811, 2.501, 15.359], [7.238, 9.018, 12.719], [1.39, 8.642, 16.672], [4.422, 9.032, 15.042], [3.306, 9.322, 16.401], [5.189, 4.072, 21.276], [3.769, 3.916, 14.06], [8.014, 3.502, 13.91], [6.467, 8.079, 14.494], [7.559, 9.354, 17.179], [7.823, 0.772, 11.344], [6.379, 4.035, 13.169], [1.68, 0.448, 19.03], [1.364, 3.351, 17.31], [8.973, 2.582, 12.686], [2.463, 6.132, 15.473], [5.086, 6.2, 14.071], [0.465, 4.761, 16.83], [4.08, 10.32, 17.653], [2.852, 8.658, 20.062], [6.632, 0.324, 16.874], [2.196, 0.184, 15.944]]}, "structure_after_r2SCAN": {"cell_angstrom": [10.5, 10.5, 30.0], "elements": "Si O O Si O O Si O O O O O O O O O O O Si Si O Si O O O O Si Si O O Si O O Si Si O Si O Si Si O O O O Si Si O O O O O O O Si Si O O O Si Si Si O O Si O O O Si O O O Si O Hf Hf O Hf O O O Hf O O Hf O O O O O O Hf Hf Hf O O O O Hf O Hf Hf O O Hf Hf O O Hf O Hf Hf O Hf O Hf O Hf O O O O O Hf O O Hf O O O Hf O O O O O O O O O O O Hf O Hf O W W O O O Y O O O O W O O W Y W O O O W O O O O O O O O", "tags": "11011001011100100110111101100100010001010000011110010010001101101000101011122212211221222112121122221112122112222112111122112212112121122122111211111111111111111111111111111", "positions_angstrom": [[3.979, 9.798, 11.308], [1.844, 6.401, 11.726], [6.627, 9.704, 5.222], [9.254, 1.638, 11.487], [3.372, 4.596, 16.964], [6.718, 4.893, 7.416], [4.509, 2.993, 8.129], [5.881, 2.941, 8.988], [7.6, 8.615, 7.513], [0.027, 0.725, 11.92], [3.454, 6.662, 9.636], [6.72, 9.352, 10.043], [5.556, 5.339, 5.078], [1.045, 4.351, 5.739], [4.004, 9.814, 9.689], [8.348, 3.036, 8.079], [1.243, 9.675, 5.352], [7.579, 4.608, 10.044], [0.564, 6.066, 10.76], [0.204, 8.68, 6.129], [3.826, 8.233, 11.734], [6.881, 10.094, 11.505], [2.715, 0.136, 11.896], [0.522, 7.304, 9.723], [4.457, 6.346, 7.198], [6.79, 8.808, 17.156], [3.378, 6.745, 11.257], [7.862, 9.688, 6.298], [9.864, 2.401, 6.042], [0.898, 4.612, 10.142], [4.021, 10.445, 8.238], [7.293, 3.114, 5.63], [2.915, 6.08, 5.105], [0.69, 3.081, 9.682], [3.371, 5.82, 8.261], [4.822, 3.277, 6.549], [7.117, 3.914, 8.659], [9.194, 9.264, 9.654], [1.555, 5.878, 5.995], [5.797, 5.802, 12.791], [3.652, 4.265, 8.678], [3.831, 10.454, 5.118], [1.917, 5.953, 7.576], [3.85, 1.557, 8.328], [6.113, 4.17, 6.077], [1.411, 0.584, 11.066], [6.99, 6.434, 11.889], [9.53, 5.964, 11.318], [5.327, 10.511, 11.832], [1.891, 1.73, 5.971], [5.171, 9.845, 7.256], [1.724, 2.018, 10.355], [8.015, 0.734, 6.787], [0.844, 2.901, 6.475], [8.02, 6.024, 10.705], [9.223, 9.119, 5.62], [2.683, 10.059, 7.403], [0.941, 3.118, 8.089], [0.208, 8.826, 9.312], [7.808, 8.603, 9.128], [2.395, 0.167, 5.916], [6.478, 6.913, 19.085], [8.519, 9.818, 15.577], [8.362, 2.306, 6.608], [1.182, 9.896, 9.992], [4.749, 7.971, 5.199], [0.517, 7.113, 5.737], [4.431, 6.442, 5.584], [7.882, 7.037, 9.478], [0.293, 8.938, 7.736], [9.739, 2.54, 10.228], [5.069, 9.499, 5.657], [1.033, 2.734, 16.734], [8.368, 2.856, 17.625], [9.641, 3.238, 20.787], [4.436, 10.206, 23.237], [5.553, 8.458, 23.526], [6.918, 1.455, 24.998], [0.749, 8.514, 21.382], [4.434, 6.711, 23.238], [5.551, 1.456, 23.524], [5.706, 5.992, 16.728], [9.554, 1.018, 17.331], [8.217, 10.2, 24.627], [4.436, 3.209, 23.236], [8.378, 8.304, 21.046], [9.686, 6.704, 23.238], [6.962, 3.201, 23.04], [9.361, 1.45, 25.049], [9.9, 3.228, 18.86], [1.081, 11.271, 17.599], [2.968, 10.205, 24.631], [1.823, 6.384, 20.934], [4.112, 4.958, 25.05], [6.967, 2.969, 18.931], [7.852, 6.959, 15.641], [9.361, 4.949, 25.048], [5.551, 4.959, 23.524], [9.366, 8.452, 25.055], [8.213, 3.2, 24.624], [4.846, 8.284, 19.517], [0.534, 10.043, 19.248], [10.934, 4.792, 21.403], [2.966, 3.207, 24.626], [7.165, 6.525, 21.007], [1.67, 4.957, 25.0], [9.688, 10.2, 23.237], [1.71, 10.482, 20.899], [5.812, 1.326, 21.372], [10.805, 8.452, 23.529], [10.801, 4.952, 23.525], [1.717, 10.195, 23.047], [8.216, 6.701, 24.627], [11.026, 1.71, 21.354], [7.35, 10.374, 20.896], [4.117, 8.459, 25.057], [2.596, 3.264, 21.044], [8.443, 9.966, 19.089], [3.098, 5.034, 21.584], [3.152, 1.334, 21.468], [6.964, 10.198, 23.043], [6.924, 8.452, 25.0], [6.443, 3.275, 20.8], [1.899, 4.322, 19.339], [6.92, 4.955, 24.998], [2.965, 6.707, 24.63], [4.107, 8.541, 17.569], [1.712, 3.2, 23.042], [8.25, 1.73, 20.971], [4.359, 11.533, 19.775], [6.964, 6.702, 23.042], [5.899, 10.124, 19.556], [1.714, 6.701, 23.044], [8.18, 4.697, 20.824], [9.255, 5.157, 14.014], [4.112, 1.458, 25.048], [9.685, 3.2, 23.234], [3.275, 7.023, 19.639], [1.674, 8.452, 25.005], [1.67, 1.457, 24.999], [5.727, 8.171, 21.36], [9.892, 8.463, 19.724], [8.938, 7.538, 18.095], [10.802, 1.451, 23.525], [8.145, 4.973, 17.509], [7.545, 6.636, 17.357], [4.328, 5.68, 15.56], [4.454, 5.693, 11.896], [0.666, 6.969, 19.309], [4.451, 3.063, 20.079], [2.144, 7.408, 17.701], [8.114, 3.134, 15.513], [7.396, 9.222, 12.722], [1.857, 9.426, 17.054], [4.821, 9.772, 15.139], [3.736, 10.129, 16.513], [5.776, 5.096, 21.426], [4.183, 4.389, 14.428], [8.204, 3.844, 13.902], [6.776, 8.666, 14.673], [7.967, 10.231, 17.231], [7.851, 0.901, 11.254], [6.553, 4.384, 13.273], [2.262, 1.48, 19.071], [1.71, 4.153, 17.558], [8.977, 2.663, 12.75], [2.989, 6.834, 15.565], [5.491, 6.685, 14.132], [0.855, 5.549, 16.984], [4.512, 11.217, 17.674], [3.391, 9.681, 20.109], [7.014, 1.185, 17.046], [2.529, 0.855, 15.956]]}, "run_times": ["melt and quench of 2 cells with the learned potential PET-MAD, 64 runs (173 atoms): 2,105 to 6,368 s each on 4 vCPUs (AMD EPYC, Intel Xeon).", "r²SCAN relaxation, 128 runs (173 atoms): 142 to 796 s each on 16 vCPUs (AMD EPYC, Intel Xeon).", "HSE06 single point, 4 runs (173 atoms): 520 to 941 s each on 16 vCPUs (AMD EPYC, Intel Xeon)."]}